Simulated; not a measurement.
{"series": "Loss of NMe2 from MCl2(NMe2) as a radical, in the gas", "what_changes": "the central atom, M", "about": "These values are gathered from the members' own records, and the series may have further members that aren't given here. A pair of members is compared in the methods that have both. The methods disagree on it if two put it in opposite orders, each by more than any stated margin, and it's otherwise too close to tell if one is within that margin. Signs are counted likewise. A percentage is null where the mean size is within the margin. Agreement between methods doesn't show that they're right.", "quantities": [{"quantity": "the reaction's enthalpy at 298 K, in kJ/mol", "methods_and_checks": [{"for": ["ScCl2(NMe2)", "YCl2(NMe2)", "LaCl2(NMe2)"], "about": "Single points, in Gaussian bases, on PBE0-D3(BJ) structures, with shared vibrational and spin–orbit terms. CCSD(T) is in a triple-zeta basis, with MP2's correction to quadruple zeta. A member may never have been made. The check that follows covers only the members that are marked as within it. On 30 measured transition metals' bond enthalpies (nearly all to F, Cl or methyl, and none of them to Zr or Hf), ωB97M-V is off by a mean of 18 kJ/mol (4.8%), and passes the marks that were set beforehand."}, {"for": ["BCl2(NMe2)", "AlCl2(NMe2)", "GaCl2(NMe2)", "InCl2(NMe2)", "PCl2(NMe2)", "AsCl2(NMe2)", "SbCl2(NMe2)", "BiCl2(NMe2)"], "about": "Single points, in Gaussian bases, on PBE0-D3(BJ) structures, with shared vibrational and spin–orbit terms. CCSD(T) is in a triple-zeta basis, with MP2's correction to quadruple zeta. A member may never have been made. The check that follows covers only the members that are marked as within it. On 36 measured main-group bond enthalpies (nearly all to H, halogens or alkyls, and none of them to Ga or In), ωB97M-V is off by a mean of 10 kJ/mol (3.1%), and passes the marks that were set beforehand."}], "members": [{"member": "ScCl2(NMe2)", "ωB97M-V": 365.7, "PBE0-D3(BJ)": 363.1, "r²SCAN-D4": 361.0, "ωB97M(2)": 379.0, "CCSD(T)": 388.8}, {"member": "YCl2(NMe2)", "ωB97M-V": 369.8, "PBE0-D3(BJ)": 355.7, "r²SCAN-D4": 348.9, "ωB97M(2)": 365.6, "CCSD(T)": 374.0}, {"member": "LaCl2(NMe2)", "ωB97M-V": 372.8, "PBE0-D3(BJ)": 355.8, "r²SCAN-D4": 346.0, "ωB97M(2)": 367.7, "CCSD(T)": 366.8}, {"member": "BCl2(NMe2)", "ωB97M-V": 528.7, "PBE0-D3(BJ)": 505.8, "r²SCAN-D4": 483.1, "ωB97M(2)": 531.5, "CCSD(T)": 524.2}, {"member": "AlCl2(NMe2)", "ωB97M-V": 394.7, "PBE0-D3(BJ)": 368.1, "r²SCAN-D4": 359.4, "ωB97M(2)": 394.9, "CCSD(T)": 395.9}, {"member": "GaCl2(NMe2)", "ωB97M-V": 306.5, "PBE0-D3(BJ)": 294.1, "r²SCAN-D4": 283.3, "ωB97M(2)": 320.4, "CCSD(T)": 324.1}, {"member": "InCl2(NMe2)", "ωB97M-V": 231.7, "PBE0-D3(BJ)": 215.0, "r²SCAN-D4": 202.9, "ωB97M(2)": 241.1, "CCSD(T)": 238.9}, {"member": "PCl2(NMe2)", "ωB97M-V": 306.2, "PBE0-D3(BJ)": 289.1, "r²SCAN-D4": 273.4, "ωB97M(2)": 312.5, "CCSD(T)": 304.9}, {"member": "AsCl2(NMe2)", "ωB97M-V": 248.2, "PBE0-D3(BJ)": 240.8, "r²SCAN-D4": 228.9, "ωB97M(2)": 262.4, "CCSD(T)": 256.2}, {"member": "SbCl2(NMe2)", "ωB97M-V": 231.5, "PBE0-D3(BJ)": 224.5, "r²SCAN-D4": 213.6, "ωB97M(2)": 245.1, "CCSD(T)": 240.7}, {"member": "BiCl2(NMe2)", "ωB97M-V": 181.6, "PBE0-D3(BJ)": 178.5, "r²SCAN-D4": 169.9, "ωB97M(2)": 196.8, "CCSD(T)": 195.4}], "agreement": {"margin": 4.0, "all methods": {"on_each_member's_sign": {"agree": 11, "disagree": 0}, "on_each_pair's_order": {"agree": 49, "disagree": 2, "too_close_to_tell": 4}}, "PBE0-D3(BJ) against ωB97M-V": {"on_each_member's_sign": {"agree": 11, "disagree": 0}, "on_each_pair's_order": {"agree": 50, "disagree": 2, "too_close_to_tell": 3}, "mean_difference": -13.4, "mean_absolute_difference_as_percent_of_the_mean_size": 4.2, "mean_absolute_difference_in_changes_between_members_as_percent_of_their_mean_size": 8.1}, "r²SCAN-D4 against ωB97M-V": {"on_each_member's_sign": {"agree": 11, "disagree": 0}, "on_each_pair's_order": {"agree": 49, "disagree": 2, "too_close_to_tell": 4}, "mean_difference": -24.3, "mean_absolute_difference_as_percent_of_the_mean_size": 7.5, "mean_absolute_difference_in_changes_between_members_as_percent_of_their_mean_size": 11.8}, "ωB97M(2) against ωB97M-V": {"on_each_member's_sign": {"agree": 11, "disagree": 0}, "on_each_pair's_order": {"agree": 50, "disagree": 2, "too_close_to_tell": 3}, "mean_difference": 7.24, "mean_absolute_difference_as_percent_of_the_mean_size": 2.8, "mean_absolute_difference_in_changes_between_members_as_percent_of_their_mean_size": 7.9}, "CCSD(T) against ωB97M-V": {"on_each_member's_sign": {"agree": 11, "disagree": 0}, "on_each_pair's_order": {"agree": 50, "disagree": 2, "too_close_to_tell": 3}, "mean_difference": 6.59, "mean_absolute_difference_as_percent_of_the_mean_size": 2.7, "mean_absolute_difference_in_changes_between_members_as_percent_of_their_mean_size": 9.6}}}, {"quantity": "the length of the bond that breaks, in Å", "methods_and_checks": ["Relaxed in PBE0-D3(BJ), in the DFT code. On 33 measured gas-phase bond lengths, PBE0-D3(BJ) is off by a mean of 0.009 Å (0.5%), and passes the marks that were set beforehand."], "members": [{"member": "ScCl2(NMe2)", "PBE0-D3(BJ)": 1.937}, {"member": "YCl2(NMe2)", "PBE0-D3(BJ)": 2.09}, {"member": "LaCl2(NMe2)", "PBE0-D3(BJ)": 2.192}, {"member": "BCl2(NMe2)", "PBE0-D3(BJ)": 1.387}, {"member": "AlCl2(NMe2)", "PBE0-D3(BJ)": 1.751}, {"member": "GaCl2(NMe2)", "PBE0-D3(BJ)": 1.785}, {"member": "InCl2(NMe2)", "PBE0-D3(BJ)": 1.985}, {"member": "PCl2(NMe2)", "PBE0-D3(BJ)": 1.656}, {"member": "AsCl2(NMe2)", "PBE0-D3(BJ)": 1.806}, {"member": "SbCl2(NMe2)", "PBE0-D3(BJ)": 1.989}, {"member": "BiCl2(NMe2)", "PBE0-D3(BJ)": 2.101}]}]}